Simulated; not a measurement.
{"formula": "Hf4GeSb7", "space_group": "Pm", "property": "plasma frequency and Fermi velocity", "method": {"name": "r²SCAN", "program": "The DFT code and BoltzTraP2 26.3.1", "known_error": "In our tests on 28 metals, its plasma frequencies missed the measured ones by 13% in the median and were mostly too high, most of all in the magnets Fe and FeSn, at 1.7 and 2.6 times the measured."}, "notes": ["BoltzTraP2 interpolated the bands from 544 irreducible k-points. The sums over the Fermi surface are at 300 K, without spin–orbit coupling. The plasma frequency is Drude's, unscreened. All electrons are taken to have one mean free path λ, which isn't calculated. Correlations that make electrons heavier are left out."], "values": {"plasma_frequency_eV": 2.53, "rms_fermi_velocity_1e5_m_per_s": 4.34, "resistivity_times_mean_free_path_1e-16_ohm_m2": 35.8, "lowest_plasma_frequency_eV": 1.23, "highest_plasma_frequency_eV": 3.29, "resistivity_times_mean_free_path_along_best_axis_1e-16_ohm_m2": 22.3, "resistivity_times_mean_free_path_along_worst_axis_1e-16_ohm_m2": 119}, "structure": {"cell": {"a": 7.325, "b": 3.961, "c": 9.549, "beta": 90.43}, "sites": [["Hf", "1a", 0, 0, 0], ["Hf", "1a", 0.4926, 0, 0.172], ["Hf", "1b", 0.0173, 0.5, 0.5059], ["Hf", "1b", 0.5182, 0.5, 0.684], ["Ge", "1a", 0.3903, 0, 0.8864], ["Sb", "1a", 0.3247, 0, 0.4922], ["Sb", "1a", 0.8296, 0, 0.6967], ["Sb", "1a", 0.8869, 0, 0.2941], ["Sb", "1b", 0.1467, 0.5, 0.8016], ["Sb", "1b", 0.1879, 0.5, 0.19], ["Sb", "1b", 0.6228, 0.5, 0.3864], ["Sb", "1b", 0.6788, 0.5, 0.9825]], "relaxed_in": "r²SCAN", "starting_structure": "a calculated one from the Materials Project"}, "ground_state": {"method": "r²SCAN", "program": "dft", "energy_above_hull_meV_per_atom": 6, "magnetic_order": "none"}, "notes_on_the_results": {"notes": ["The plasma frequency is 3.29 eV along b, 2.63 along a and 1.23 along c, with a root mean square of 2.53. On their own k-mesh, these sums have 0.30 states per eV and atom at the Fermi level.", "The resistivity times λ is 22.3 × 10⁻¹⁶ Ω m² along b, 32.9 along a and 119 along c, with a harmonic mean of 35.8."]}, "run_times": {"this_property": ["r²SCAN single point with band energies, 5 runs (12 atoms, 168 k-points): from 25 s (bands at 80 k-points) to 90 s (bands at 544 k-points) on 16 vCPUs (AMD EPYC), summing to 4.3 min.", "BoltzTraP2, band interpolation and Boltzmann transport, 3 runs (12 atoms): from 2 s (7 bands, 202 irreducible k-points) to 3 s (7 bands, 544 irreducible k-points) on 4 vCPUs (Intel Xeon), summing to 8 s.", "Together these used 70 vCPU-minutes."]}}